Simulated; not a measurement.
{"formula": "Ba5IrSb2", "space_group": "Pnma", "property": "band gap", "method": {"name": "HSE06, without phonons or spin–orbit coupling", "program": "dft", "known_error": "In our tests HSE06 closed several narrow gaps, of up to 0.3 eV, and an optical one of 0.75 eV. A zero can also be false where the real crystal has a lower symmetry."}, "structure": {"cell": {"a": 13.621, "b": 10.127, "c": 8.841}, "sites": [["Ba", "4c", 0.0024, 0.25, 0.0401], ["Ba", "4c", 0.1944, 0.25, 0.628], ["Ba", "4c", 0.2997, 0.25, 0.1448], ["Ba", "8d", 0.0726, 0.5125, 0.315], ["Ir", "4c", 0.0129, 0.25, 0.4415], ["Sb", "8d", 0.1698, 0.0049, 0.9257]], "relaxed_in": "r²SCAN+rVV10", "starting_structure": "a guess, made by putting other elements into another crystal's structure, and relaxing or resizing it with learned potentials"}, "values": {"band_gap_eV": 0.0, "band_gap_with_spin_orbit_eV": null}, "ground_state": {"method": "r²SCAN+rVV10", "program": "dft", "energy_above_hull_meV_per_atom": 0, "band_gap_eV": 0.0, "band_gap_with_spin_orbit_eV": 0.0, "magnetic_order": "none"}, "notes_on_the_results": {"notes": ["HSE06 with spin–orbit coupling wasn't run, since it would probably need more memory than a run is given here."]}, "run_times": {"this_property": ["HSE06 single point with band energies (32 atoms, 4 k-points, bands at 7 k-points): 2.0 min on 32 vCPUs (Intel Xeon)."]}}